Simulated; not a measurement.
{"formula": "LuPd2Si2", "space_group": "I4/mmm", "property": "relaxed structure and formation energy", "method": {"name": "r²SCAN", "program": "dft", "known_error": "On alloys and other crystals with few anions or none in our tests, it missed measured formation enthalpies by 0.05 eV per atom and volumes by 1.5% on average. Its competing phases and elements may have used one too. Put on one zero, their energies agreed within 0.13 meV per atom in nine of ten, but about one magnetic run in fifty ended in another state."}, "notes": ["A learned potential took the relaxation's first steps, and DFT finished it. No distortion of lower symmetry was looked for, except any that an order of spins or orbitals brings, so the crystal may be unstable against one.", "The hull is built from a list of measured and predicted phases of these elements, in the same method. Most of those were relaxed by a learned potential and then loosely by DFT, which in a few left the potential's cell as it was.", "In our tests the cohesive energies of 22 transition metals missed by 0.4 eV per atom on average, and a compound carries its elements' errors in proportion.", "The states at the Fermi level are averaged over about 0.1 eV.", "Our list of phases has no other structure of this formula, so none was compared."], "structure": {"cell": {"a": 4.077, "c": 9.932}, "sites": [["Lu", "2a", 0, 0, 0], ["Pd", "4d", 0, 0.5, 0.25], ["Si", "4e", 0, 0, 0.385]], "relaxed_in": "r²SCAN", "before_relaxation": {"source": "a calculated one from the Materials Project", "space_group": "I4/mmm", "cell": {"a": 4.066, "c": 9.976}, "sites": [["Lu", "2a", 0, 0, 0], ["Pd", "4d", 0, 0.5, 0.25], ["Si", "4e", 0, 0, 0.386]]}}, "values": {"formation_energy_eV_per_atom": -0.908, "energy_above_hull_meV_per_atom": 0, "cohesive_energy_eV_per_atom": 5.28, "band_gap_eV": 0.0, "states_at_fermi_level_per_eV_per_atom": 0.42, "unenhanced_sommerfeld_coefficient_mJ_per_K2_per_mol_of_atoms": 0.99, "density_g_per_cm3": 8.93, "volume_Å3_per_atom": 16.51, "magnetic_order": "none", "dimensions_of_bonding": 3, "is_polar": false, "nearest_neighbours_Å": {"Si–Si": 2.29, "Pd–Si": 2.44, "Lu–Si": 3.1}, "neighbours": {"Lu": "8 Si at 3.10 Å and 8 Pd at 3.21 Å", "Pd": "4 Si at 2.44 Å, 4 Pd at 2.88 Å and 4 Lu at 3.21 Å", "Si": "1 Si at 2.29 Å, 4 Pd at 2.44 Å and 4 Lu at 3.10 Å"}, "lowest_mixture_of_other_formulas": [{"formula": "LuPd6Si4", "space_group": "P-6m2", "share_of_atoms": 0.489, "formation_energy_eV_per_atom": -0.775, "structure_is_by_analogy": true}, {"formula": "Lu5Pd4Si6", "space_group": "Immm", "share_of_atoms": 0.333, "formation_energy_eV_per_atom": -0.994, "structure_is_by_analogy": true}, {"formula": "LuPdSi2", "space_group": "Pnma", "share_of_atoms": 0.178, "formation_energy_eV_per_atom": -0.815, "structure_is_by_analogy": true}], "energy_above_that_mixture_meV_per_atom": -53}, "measured": ["Measured at an unlisted temperature: a = 4.089 Å and c = 9.850 Å (Palstra et al., Physical Review B 34, 4566, 1986; COD 1538961). The relaxed volume is 0.2% larger. Only the cell is compared, since that entry's coordinates are uncertain.", "The measured superconducting critical temperature is 0.67 K (quoted by Ichibha et al., arXiv:2504.04297, 2025)."], "notes_on_the_results": {"notes": ["The formation energy is relative to hcp Lu (ferromagnetic in r²SCAN, unlike the real metal; the moments lower it by about 25 meV per atom), fcc Pd (ferromagnetic in r²SCAN, unlike the real metal; the moments lower it by about 10 meV per atom) and diamond Si.", "The relaxed crystal is itself among the listed phases, one from the Materials Project, and the Materials Project or the COD lists a sample in its space group.", "No lower state came from starting with parallel spins."]}, "run_times": {"relaxation_and_ground_state": ["r²SCAN single point, 5 runs (5 atoms): from 7 s (400 k-points, light settings) to 9 s (400 k-points, spin-polarised, light settings) on 4 vCPUs (AMD EPYC), summing to 40 s.", "r²SCAN relaxation (5 atoms, 512 k-points, 4 steps): 9 s on 4 vCPUs (AMD EPYC).", "r²SCAN single point with band energies (5 atoms, 512 k-points, bands at 284 k-points): 14 s on 4 vCPUs (AMD EPYC).", "Together these used 4.2 vCPU-minutes."]}}